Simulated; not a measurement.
{"formula": "Mn2AsP", "space_group": "P-6m2", "property": "magnetocrystalline anisotropy and orbital moments", "method": {"name": "r²SCAN with spin–orbit coupling, in the projected form, by second variation, summed by tetrahedra, without the spins' canting", "program": "dft", "known_error": "On 20 ferromagnetic metals in our tests, given their measured structures and orders, it had the measured easy direction for 16 and the anisotropy constant within a factor of two for 10, but another order can reverse its sign. r²SCAN has no unique form for spins that can tilt. On 60 random magnets with small cells, in the DFT code but with smearing, older PAW data and coarser k-meshes, the spin–orbit part in its multicollinear form, which we trust less, differed from the projected form's by a median of 21%, and had the other sign for 6."}, "notes": ["These values belong to the calculated collinear order, which may well not be the real one, and another order would have others.", "In the calculated order, spins are opposed in all of the Mn–Mn pairs at 2.68 Å and in none at 2.99 Å. The real crystal's pattern can be another.", "The anisotropy is for 0 K, and includes the dipolar energy. We haven't tested the orbital moments against measurements.", "The remaining notes are on the crystal's structure and ground state.", "r²SCAN can give a metal moments that are too large, or that the real one lacks, and can choose the wrong order.", "r²SCAN's large moments on Mn made several metals' volumes over 5% too large in our tests."], "caution": "The crystal's structure or ground state is in some doubt; see the notes after the results.", "values": {"anisotropy_constant_MJ_per_m3": -1.15, "anisotropy_energy_meV_per_magnetic_atom": -0.22, "easy_plane_at_right_angles_to": "c", "direction_is_clear_of_the_k_point_error": true, "orbital_moments_μB": {"spins along c": {"Mn": 0.011, "As": 0.004}, "spins along [120]": {"Mn": 0.015, "As": 0.005}}}, "structure": {"cell": {"a": 3.563, "c": 5.678}, "sites": [["Mn", "2g", 0, 0, 0.2636], ["As", "1c", "1/3", "2/3", 0], ["P", "1f", "2/3", "1/3", 0.5]], "relaxed_in": "r²SCAN", "starting_structure": "a calculated one from the Open Quantum Materials Database"}, "ground_state": {"method": "r²SCAN", "program": "dft", "energy_above_hull_meV_per_atom": 18, "magnetic_order": "antiferromagnetic"}, "notes_on_the_results": {"notes": ["Spin–orbit coupling is added to the collinear state by second variation. In r²SCAN the spin moments within atomic spheres are Mn ±3.35, As ±0.16 μB.", "The spins lie in the plane at right angles to c. Along c they cost 0.225 meV per magnetic atom more, so K = −1.15 MJ/m³, to within about 0.02 from the k-points and how they are summed.", "In meV per magnetic atom, the energy along [120] less that along c is made of −0.110 from spin–orbit coupling in second variation with smearing, +0.001 from removing the smearing and −0.115 from the dipolar fields between the atoms (without a sample's shape). Half the change in each element's spin–orbit energy is Mn −0.072, As −0.038, P −0.001. That splits what two elements cause together equally between them, and would add up to the first part if second order were exact.", "Orbital moments are means over a site's atoms, projected on orthogonalised (Löwdin) atomic orbitals, in second variation, and positive where parallel to the atom's spin.", "The dipolar part is summed over the spin density of the run without spin–orbit coupling. It leaves out each atom's field on itself, taking an atom to be all the points that lie nearest to it. With touching spheres as the atoms, it would be −0.117 meV per magnetic atom, in place of −0.115.", "In its projected form, r²SCAN sees the spin density only along the direction that is being tested, so a tilt of the spins away from that direction has no exchange field. Symmetry lets the spins cant when they lie along some of these directions. The projected form leaves out the energy of that canting, which can exceed the whole anisotropy, and reverse its sign.", "The finest k-mesh has 1,296 points. The directions' energies are summed on it by tetrahedra, which have no smearing but converge more slowly with the k-mesh. The density, the spin and orbital moments and the elements' shares have a Gaussian smearing of 0.1 eV. The PAW data and the cutoff, of 528 eV, are the defaults of the DFT code.", "The remaining notes are on the crystal's structure and ground state.", "The crystal's relaxation began in space group Pmn2_1 with 8 atoms in the primitive cell, and ended within 0.03 Å of the higher symmetry of space group P-6m2.", "Against the structure on which the magnetic orders were first compared, the lowest one's relaxation strains the crystal by up to 2.2%."]}, "run_times": {"this_property": ["r²SCAN single point (16 atoms, 162 k-points, spin-polarised): 34 s on 8 vCPUs (Intel Xeon).", "NumPy and SciPy, dipolar sum over the spin density: 5 s on 8 vCPUs (Intel Xeon).", "r²SCAN single point with force-theorem magnetic anisotropy, continued from the converged state (16 atoms, 162 k-points, 1,296-point k-mesh for the non-self-consistent bands, spin-polarised): 7.1 min on 8 vCPUs (Intel Xeon).", "Together these used 62 vCPU-minutes."]}}